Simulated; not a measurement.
{"formula": "Ti6IrAu", "space_group": "Pm-3", "property": "Mössbauer parameters", "of": {"nucleus": "197Au"}, "method": {"name": "r²SCAN", "program": "dft", "known_error": "Those of linear gold(I) were 11 to 38% too small, and those of square-planar gold(III) up to 1.9 mm/s off, most of all where the measured one is near zero. These runs use the DFT code's usual PAW data, as the ground state did."}, "notes": ["The hyperfine field rests on the calculated magnetic order, leaves out its orbital and dipolar parts, which can be as large, and isn't given as a value. It has hardly been tested at this nucleus, and may be several times off.", "Spin–orbit coupling is left out, which can move the gradients at and beside Ir and Au. In our tests it moved some heavy elements' by next to nothing, and Bi's in Bi₂Se₃ by over half.", "The gradients are those of the magnetic state, whose order, uneven filling of the orbitals or slight distortion can give a site a gradient or an asymmetry that the structure's symmetry forbids.", "The line was fitted to shifts from −1.47 to +2.45 mm/s, so one outside that range may be further off."], "caution": "The crystal's structure or ground state is in some doubt; see the notes after the results.", "values": {"sites": {"Au": {"isomer_shift_mm_per_s": null, "quadrupole_splitting_mm_per_s": 0.11, "Vzz_1e21_V_per_m2": 0.97, "asymmetry": 0.41, "Vzz_axis": "along ⟨100⟩", "contact_hyperfine_field_T": null}}}, "structure": {"cell": {"a": 5.05}, "sites": [["Ti", "6f", 0.2467, 0, 0.5], ["Ir", "1a", 0, 0, 0], ["Au", "1b", 0.5, 0.5, 0.5]], "relaxed_in": "r²SCAN", "starting_structure": "a calculated one, made by putting other elements into a structure from the Materials Project or the Crystallography Open Database and relaxing it with the learned potential PET-OMat"}, "ground_state": {"method": "r²SCAN", "program": "dft", "energy_above_hull_meV_per_atom": 3, "magnetic_order": "ferrimagnetic", "kind_of_order_is_decided_in_this_method": false}, "notes_on_the_results": {"notes": ["The parameters are for atoms at rest. Velocities are for the γ ray of 77.3 keV. The splitting has the sign of eQVzz, for the ground level's tabulated quadrupole moment Q of +547 mb (Stone, IAEA, INDC(NDS)-0833, 2021).", "At Au the isomer shift comes out as +6.18 mm/s.", "At Au the calculation gives a contact hyperfine field of −10.1 T, counted as positive along the crystal's net spin moment.", "By Löwdin's projections in the DFT code, Au's d orbitals hold 9.43 electrons, and dxy + dx²−y² − (dxz + dyz)/2 − dz² is 0.00, with z along the axis of Vzz. These counts move charge from anions to cations, so they compare only between sites with like neighbours, and to about 0.03 electron. A positive imbalance makes Vzz more positive, but uneven p orbitals, which aren't counted, often outweigh it.", "The isomer shift is against a source in Pt, from the density at the nucleus by a straight line that is fitted to the measured shifts of 12 sites. It misses those by nearly a fifth of their range, so the shift isn't given as a value.", "The structure's symmetry would allow no gradient at Au, but the magnetic order, or a distortion too slight to be shown, breaks that symmetry.", "The remaining notes are on the crystal's structure and ground state.", "The magnetic order is undecided, since the lowest states are too close to rank with confidence. DFT often gives a metal weak moments that the real one lacks, so this one's may not be real."]}, "run_times": {"this_property": ["r²SCAN single point with electric field gradients (8 atoms, 3,168 k-points, spin-polarised): 2.6 min on 16 vCPUs (Intel Xeon).", "r²SCAN single point with electric field gradients on a coarser k-mesh as a check (8 atoms, 1,458 k-points, spin-polarised): 51 s on 16 vCPUs (Intel Xeon).", "r²SCAN single point (8 atoms, 686 k-points, spin-polarised): 36 s on 16 vCPUs (AMD EPYC).", "Together these used 65 vCPU-minutes."]}}